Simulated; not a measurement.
{"material": "amorphous SiO₂/largely crystalline HfO₂ with an oxide layer of 75% Sc and 25% V", "family": "dipole layers between amorphous silica and largely crystalline hafnia", "design": {"dopant": "V", "codopant": "Sc", "share": 75}, "added_cations_1e14_per_cm2": {"Sc": 5.44, "V": 1.81}, "method": "Learned potentials made this structure. NEP89 quenched the two films, and PET-MAD relaxed them, and then, with every mass set to 25 u, melted the middle of the stack at 5000 K, held it at 3200 K for 4.5 ps, cooled it to 1400 K in 9 ps and then to 100 K, and relaxed it. r²SCAN at 500 eV (PAW, Γ point, dipole correction) then relaxed it for up to 12 steps, towards 0.12 eV/Å. Atoms tagged 0 stayed where the potentials put them, and those tagged 2 moved as one body. The undoped stacks' and crystalline oxides' values were calculated beforehand in the DFT code, with the same PAW files. A threshold shift is the vacuum step of a blank, which is the same stack with a layer of HfO₂, less this stack's.", "check_against_measurements": "This method missed its check: for six elements, differences between mean shifts were 0.32 V off, where 0.25 was allowed and predicting no change gives 0.44. That supports a large change's direction, and not its size. The other quantities are unchecked. Measured with Sc alone, in other stacks: −0.05 V for a whole film of its oxide, with fixed charge taken out (Adachi et al., ECS Transactions 11(4), 157, 2007). No measured shift was compared for V.", "limits": "There is no silicon channel, gate metal or fixed charge, and the layer was put at the interface by hand. The potentials have no explicit long-range electrostatics. PET-MAD's energies favour large dipoles more than r²SCAN's do, so it probably exaggerates differences between layers. The slab's free faces can set its gap. The melt's height is fixed by an assumed volume for each oxide, which the added thickness mostly repeats.", "note": "This is one small glass. Its step scatters from glass to glass by 0.6 to 1.2 V, depending on the layer, so only the mean of many is a prediction. A state's shares are as the DFT code divides it among the atoms, and another division would give other shares.", "zero_of_the_shifts": "The blank only adds HfO₂ to HfO₂, which should shift nothing, yet its vacuum step lies 0.26 ± 0.05 V from that of the stack with no layer, for an unknown cause. So the zero of these shifts is unsure by about that much, and those from the blank were mostly more negative than the measured ones. This layer's mean shift is negative from the blank and positive from the stack with no layer, so the calculation doesn't show which way it moves a threshold.", "threshold_shift_of_all_cells_V": {"mean": -0.195, "standard_error": 0.083, "cells": 126, "mean_from_the_stack_with_no_layer": 0.074}, "r2SCAN": {"vacuum_step_hafnia_less_silica_eV": -0.168, "slab_gap_eV": 3.125, "highest_filled_state_shares": {"O": 0.96, "Si": 0.01, "Hf": 0.01, "Sc": 0.02, "V": 0.0}, "lowest_empty_state_shares": {"O": 0.27, "Si": 0.01, "Hf": 0.0, "Sc": 0.03, "V": 0.68}, "threshold_shift_V": -0.628, "largest_force_left_eV_per_angstrom": 0.561, "dopants": {"Sc": {"effective_coordination_number": 4.88, "oxygen_bond_angstrom": 2.052, "share_of_its_oxygens_on_Si": 0.24, "share_of_its_oxygens_on_Hf": 0.68}, "V": {"effective_coordination_number": 3.89, "oxygen_bond_angstrom": 1.699, "share_of_its_oxygens_on_Si": 0.38, "share_of_its_oxygens_on_Hf": 0.25}}, "Si_O_Si_bridges": 42, "oxygens_on_one_Si": 11, "O_O_bonds": 0}, "structure_from_the_learned_potentials": {"cell_angstrom": [10.5, 10.5, 29.0], "elements": "O Si O O Si O O O Si O O O Si Si O O Si O O Si Si Si O O O O O O O Si Si O O Si O Si Si O Si O O O O O O O Si O O Si O Si O Si O Si O O O Si O O O Si O O Si Si O O O O O O Hf O O Hf O Hf O Hf O O Hf O O O O O O Hf O O Hf Hf O O Hf O Hf O O O O O O Hf Hf Hf O Hf O Hf Hf O Hf O O O O Hf O O O Hf Hf O O Hf O O O Hf O O Hf O O O Hf O O O Sc O V Sc O O O O O O O O Sc Sc Sc O O O O V O Sc", "tags": "1110100111100111100000000110110111001101000010001111101001101001000010112221222212112121221121211111221121111122211211221122122112221211122212211111111111111111111111", "positions_angstrom": [[9.02, 10.324, 14.962], [10.324, 0.723, 14.648], [5.906, 6.131, 9.224], [5.727, 4.44, 7.355], [2.861, 9.507, 10.189], [9.86, 3.636, 5.955], [4.069, 10.345, 7.694], [9.561, 8.87, 10.607], [1.291, 0.925, 11.82], [6.962, 3.915, 9.758], [4.392, 8.332, 10.116], [3.89, 1.062, 5.352], [5.192, 7.603, 6.14], [5.845, 1.317, 10.959], [0.634, 6.689, 10.516], [3.088, 6.103, 9.426], [1.633, 6.884, 9.273], [2.062, 2.992, 5.704], [9.553, 6.292, 6.113], [6.739, 4.906, 8.513], [4.602, 10.347, 6.149], [10.162, 10.208, 6.581], [0.714, 2.523, 7.892], [4.682, 3.587, 5.267], [3.867, 2.398, 7.61], [5.611, 10.259, 11.335], [4.338, 1.6, 14.13], [0.279, 1.008, 5.784], [8.984, 2.392, 9.206], [8.428, 8.604, 9.451], [3.622, 2.554, 5.99], [2.05, 9.919, 11.532], [4.87, 2.346, 11.681], [5.791, 8.671, 11.132], [6.201, 0.14, 6.316], [4.479, 6.776, 8.983], [10.135, 7.584, 11.513], [0.575, 1.329, 10.367], [4.22, 1.172, 8.636], [3.879, 4.133, 13.33], [7.399, 4.626, 5.379], [4.439, 8.884, 5.442], [8.222, 4.952, 7.826], [5.248, 6.187, 5.345], [5.609, 1.466, 9.338], [1.017, 6.368, 7.821], [5.783, 4.693, 5.763], [9.318, 7.638, 8.449], [1.935, 5.775, 13.993], [3.134, 4.8, 14.635], [3.231, 0.535, 9.764], [3.83, 2.522, 12.941], [2.384, 2.027, 12.294], [8.778, 4.847, 6.28], [7.107, 8.188, 10.315], [7.301, 9.563, 6.819], [8.658, 9.953, 6.04], [2.476, 3.497, 15.284], [0.561, 8.016, 12.78], [10.303, 7.266, 7.205], [7.388, 1.697, 11.162], [10.142, 0.188, 8.135], [4.367, 7.405, 7.51], [8.1, 2.961, 10.436], [7.586, 9.566, 8.422], [0.325, 8.695, 6.551], [10.347, 1.604, 8.903], [0.586, 2.57, 6.276], [8.888, 3.73, 11.615], [6.732, 8.081, 6.416], [0.195, 0.792, 13.022], [2.019, 8.498, 9.241], [8.73, 9.276, 21.718], [5.231, 6.553, 21.918], [1.732, 8.027, 23.303], [7.222, 5.257, 20.019], [3.473, 1.631, 23.727], [10.477, 0.19, 22.197], [5.224, 4.023, 21.721], [10.478, 5.439, 22.204], [6.188, 9.787, 15.086], [5.233, 8.026, 23.308], [3.377, 5.213, 20.028], [10.435, 2.58, 19.99], [6.979, 0.189, 22.204], [3.636, 0.168, 16.755], [6.976, 1.628, 23.732], [6.999, 2.749, 19.8], [10.481, 9.322, 23.67], [1.729, 6.552, 21.915], [1.461, 10.24, 18.199], [8.85, 3.832, 19.675], [1.727, 1.303, 21.911], [3.574, 10.111, 19.886], [8.725, 2.775, 23.308], [1.492, 8.815, 19.605], [2.415, 7.803, 18.084], [5.739, 7.876, 12.48], [7.098, 1.283, 18.362], [5.07, 1.876, 18.363], [1.725, 2.775, 23.304], [6.984, 9.322, 23.68], [7.922, 7.59, 15.062], [8.869, 6.807, 12.071], [3.48, 6.883, 23.727], [6.924, 1.899, 16.422], [3.274, 2.601, 19.924], [5.074, 3.561, 19.66], [1.622, 3.88, 19.629], [3.49, 6.045, 17.817], [10.477, 1.628, 23.728], [3.478, 5.44, 22.202], [8.73, 6.553, 21.916], [3.182, 1.076, 18.483], [8.366, 3.357, 16.021], [8.728, 1.306, 21.915], [7.74, 9.331, 16.101], [5.04, 7.454, 18.362], [3.483, 9.325, 23.679], [10.482, 6.88, 23.732], [8.839, 2.546, 17.988], [8.736, 8.942, 19.525], [5.236, 9.273, 21.722], [5.229, 1.302, 21.918], [7.608, 5.097, 17.013], [8.732, 8.026, 23.305], [6.978, 5.438, 22.206], [10.434, 5.101, 20.059], [10.348, 7.818, 19.5], [3.478, 0.189, 22.201], [6.968, 4.071, 23.682], [1.735, 9.274, 21.718], [1.541, 2.264, 18.044], [5.225, 2.777, 23.307], [7.007, 10.487, 20.095], [10.401, 10.31, 20.131], [5.492, 9.139, 19.464], [8.719, 4.025, 21.724], [6.982, 6.879, 23.733], [1.725, 4.024, 21.721], [6.755, 6.335, 18.417], [10.47, 4.071, 23.678], [3.474, 4.074, 23.679], [1.939, 4.795, 17.854], [10.379, 1.117, 18.589], [0.377, 7.484, 15.623], [8.05, 4.173, 13.169], [1.021, 3.401, 16.446], [10.0, 4.592, 16.647], [3.794, 5.715, 15.821], [1.073, 0.116, 15.448], [6.699, 5.086, 12.85], [10.052, 2.227, 15.352], [8.765, 10.371, 17.995], [6.213, 9.944, 17.759], [8.234, 7.702, 17.637], [5.243, 0.839, 15.65], [9.136, 6.371, 16.214], [2.157, 9.354, 16.403], [2.646, 8.338, 14.643], [7.028, 7.889, 19.893], [8.826, 5.042, 14.437], [7.576, 2.863, 14.089], [1.359, 7.397, 14.237], [5.193, 4.878, 18.189], [7.308, 6.987, 13.267]]}, "structure_after_r2SCAN": {"cell_angstrom": [10.5, 10.5, 29.0], "elements": "O Si O O Si O O O Si O O O Si Si O O Si O O Si Si Si O O O O O O O Si Si O O Si O Si Si O Si O O O O O O O Si O O Si O Si O Si O Si O O O Si O O O Si O O Si Si O O O O O O Hf O O Hf O Hf O Hf O O Hf O O O O O O Hf O O Hf Hf O O Hf O Hf O O O O O O Hf Hf Hf O Hf O Hf Hf O Hf O O O O Hf O O O Hf Hf O O Hf O O O Hf O O Hf O O O Hf O O O Sc O V Sc O O O O O O O O Sc Sc Sc O O O O V O Sc", "tags": "1110100111100111100000000110110111001101000010001111101001101001000010112221222212112121221121211111221121111122211211221122122112221211122212211111111111111111111111", "positions_angstrom": [[9.103, 9.779, 14.709], [10.392, 0.211, 14.487], [5.896, 6.116, 9.215], [5.727, 4.44, 7.355], [2.898, 9.444, 10.082], [9.86, 3.636, 5.955], [4.069, 10.345, 7.694], [9.54, 8.856, 10.603], [1.317, 0.736, 11.741], [6.931, 3.874, 9.732], [4.395, 8.32, 10.004], [3.89, 1.062, 5.352], [5.192, 7.603, 6.14], [5.941, 1.154, 10.866], [0.597, 6.661, 10.451], [3.095, 6.08, 9.417], [1.643, 6.861, 9.256], [2.062, 2.992, 5.704], [9.553, 6.292, 6.113], [6.739, 4.906, 8.513], [4.602, 10.347, 6.149], [10.162, 10.208, 6.581], [0.714, 2.523, 7.892], [4.682, 3.587, 5.267], [3.867, 2.398, 7.61], [5.747, 10.112, 11.289], [4.451, 1.071, 13.985], [0.279, 1.008, 5.784], [8.989, 2.408, 9.138], [8.429, 8.59, 9.435], [3.622, 2.554, 5.99], [2.071, 9.751, 11.425], [4.9, 2.09, 11.591], [5.795, 8.529, 11.044], [6.201, 0.14, 6.316], [4.479, 6.776, 8.983], [10.075, 7.521, 11.462], [0.589, 1.28, 10.338], [4.22, 1.172, 8.636], [4.082, 3.684, 13.338], [7.399, 4.626, 5.379], [4.439, 8.884, 5.442], [8.222, 4.952, 7.826], [5.248, 6.187, 5.345], [5.665, 1.35, 9.26], [1.017, 6.368, 7.821], [5.783, 4.693, 5.763], [9.318, 7.638, 8.449], [2.243, 5.575, 13.407], [3.092, 4.484, 14.321], [3.239, 0.507, 9.751], [3.926, 2.116, 12.902], [2.439, 1.764, 12.28], [8.778, 4.847, 6.28], [7.114, 8.084, 10.231], [7.301, 9.563, 6.819], [8.658, 9.953, 6.04], [2.028, 3.373, 14.733], [0.552, 7.88, 12.706], [10.303, 7.266, 7.205], [7.461, 1.607, 11.063], [10.142, 0.188, 8.135], [4.367, 7.405, 7.51], [8.092, 2.93, 10.372], [7.586, 9.566, 8.422], [0.325, 8.695, 6.551], [10.347, 1.604, 8.903], [0.586, 2.57, 6.276], [8.9, 3.7, 11.524], [6.732, 8.081, 6.416], [0.214, 0.479, 12.89], [2.038, 8.463, 9.13], [8.866, 8.518, 21.373], [5.367, 5.795, 21.572], [1.867, 7.27, 22.958], [7.387, 4.541, 19.634], [3.608, 0.874, 23.382], [10.613, -0.567, 21.852], [5.36, 3.266, 21.376], [10.613, 4.682, 21.859], [6.475, 8.92, 14.66], [5.369, 7.269, 22.963], [3.514, 4.503, 19.689], [10.576, 1.862, 19.586], [7.114, -0.569, 21.859], [3.795, -0.576, 16.437], [7.112, 0.871, 23.387], [7.106, 2.05, 19.462], [10.617, 8.565, 23.325], [1.864, 5.795, 21.57], [1.611, 9.577, 17.911], [9.026, 3.156, 19.269], [1.863, 0.546, 21.566], [3.716, 9.412, 19.555], [8.861, 2.018, 22.963], [1.599, 8.144, 19.315], [2.545, 7.155, 17.823], [5.579, 7.586, 12.264], [7.181, 0.563, 18.063], [5.192, 1.188, 18.017], [1.861, 2.017, 22.959], [7.12, 8.565, 23.335], [8.355, 7.023, 14.891], [8.795, 6.743, 11.984], [3.616, 6.125, 23.382], [7.011, 1.129, 16.055], [3.409, 1.88, 19.595], [5.206, 2.849, 19.316], [1.758, 3.145, 19.306], [3.583, 5.4, 17.594], [10.613, 0.87, 23.383], [3.614, 4.682, 21.857], [8.866, 5.796, 21.571], [3.314, 0.39, 18.143], [8.372, 2.701, 15.838], [8.863, 0.548, 21.57], [7.972, 8.676, 15.912], [5.145, 6.78, 18.04], [3.619, 8.567, 23.334], [10.618, 6.123, 23.386], [8.867, 1.742, 17.697], [8.865, 8.189, 19.229], [5.372, 8.516, 21.377], [5.364, 0.544, 21.573], [7.622, 4.523, 16.551], [8.868, 7.269, 22.96], [7.114, 4.681, 21.86], [10.603, 4.377, 19.758], [10.493, 7.092, 19.183], [3.614, -0.568, 21.856], [7.104, 3.313, 23.337], [1.87, 8.516, 21.372], [1.702, 1.598, 17.649], [5.361, 2.019, 22.962], [7.123, 9.759, 19.732], [10.515, 9.594, 19.778], [5.6, 8.422, 19.144], [8.855, 3.268, 21.379], [7.118, 6.121, 23.388], [1.861, 3.266, 21.376], [6.839, 5.638, 18.088], [10.606, 3.313, 23.333], [3.61, 3.316, 23.334], [2.036, 4.149, 17.556], [10.511, 0.407, 18.2], [0.728, 6.906, 15.398], [8.235, 4.0, 13.18], [1.021, 2.895, 16.234], [9.929, 3.872, 16.943], [3.734, 5.266, 15.585], [1.119, -0.423, 15.295], [6.944, 5.035, 13.154], [10.08, 1.682, 15.21], [8.911, 9.624, 17.678], [6.337, 9.222, 17.362], [8.382, 7.003, 17.417], [5.398, -0.019, 15.302], [9.367, 5.726, 16.087], [2.226, 8.697, 16.15], [2.812, 8.038, 14.278], [7.118, 7.175, 19.582], [9.317, 4.432, 14.413], [7.626, 2.602, 13.873], [1.54, 7.068, 13.903], [5.297, 4.188, 17.847], [7.249, 7.035, 13.256]]}, "run_times": ["melt and quench of 2 cells with the learned potential PET-MAD, 64 runs (166 atoms): 2,687 to 6,491 s each on 4 vCPUs (AMD EPYC, Intel Xeon).", "r²SCAN relaxation, 128 runs (166 atoms): 112 to 1,077 s each on 16 vCPUs (AMD EPYC, Intel Xeon).", "HSE06 single point, 4 runs (166 atoms): 555 to 1,062 s each on 16 vCPUs (AMD EPYC, Intel Xeon)."]}